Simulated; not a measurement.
{"formula": "AgCrSe2", "space_group": "R3m", "property": "piezoelectric response", "method": {"name": "r²SCAN, from the Berry phases and stresses of strained cells, the Born charges and the vibrations at Γ, at 0 K, with those charges from Berry phases, and with the electronic permittivity in PBEsol+U (U = 2.8 eV on Cr), in its magnetic order", "program": "dft", "known_error": "In our tests of r²SCAN on three crystals like wurtzite, d₃₃ was 2 to 20% from the measured one, and a soft crystal's coefficients, or those whose electrons' and atoms' parts largely cancel, can be much further off; none of those tests was on a magnet."}, "notes": ["The coefficients are the independent ones of one domain, in Voigt's notation, with x along a and y in the plane of a and b. e is for a held strain, and d for a free crystal.", "The remaining notes are on the crystal's structure and ground state.", "r²SCAN can choose the wrong magnetic order, or give one to a crystal that really has none."], "caution": "Some of these results are doubtful; see the notes after them.", "structure": {"cell": {"a": 3.73, "c": 21.102}, "sites": [["Ag", "3a", 0, 0, 0], ["Cr", "3a", 0, 0, 0.151], ["Se", "3a", 0, 0, 0.4169], ["Se", "3a", 0, 0, 0.8801]], "relaxed_in": "r²SCAN", "starting_structure": "a measured one from the Crystallography Open Database"}, "values": {"largest_longitudinal_e_C_per_m2": 0.24, "largest_longitudinal_d_pC_per_N": 2.8, "largest_shear_d_pC_per_N": 5.2, "size_of_hydrostatic_d_pC_per_N": 0.6, "largest_longitudinal_g_mV_m_per_N": 16.9, "largest_thickness_coupling_k2_percent": 0.3, "largest_shear_thickness_coupling_k2_percent": 0.3, "largest_clamped_film_e31f_C_per_m2": 0.21, "largest_harvesting_figure_GPa": 0.2, "e_C_per_m2": {"e15": 0.01, "e22": -0.15, "e31": 0.0, "e33": -0.24}, "d_pC_per_N": null, "elastic_constants_GPa": {"C11": 106, "C12": 39.5, "C13": 54.0, "C33": 146, "C44": 17.2, "C14": -3.9}}, "ground_state": {"method": "r²SCAN", "program": "dft", "energy_above_hull_meV_per_atom": 0, "magnetic_order": "antiferromagnetic"}, "notes_on_the_results": {"notes": ["Perturbation theory here doesn't take r²SCAN with spin, so the electronic permittivity, on which k² and g rest in part, is PBEsol+U's. HSE06 gave no electronic permittivity. The response to a field didn't converge with the k-points of our usual mesh, and no finer one was run. So PBEsol stood in for HSE06, with a U of 2.8 eV on Cr. In our tests PBEsol+U's value was 8 to 34% above HSE06's in seven magnets, and 81% in one with a narrow gap, so it doesn't compare well with another crystal's in HSE06.", "Strain coefficients, for a free crystal, as calculated but too unsure to count: d₁₅ = 2.0, d₂₂ = −2.4, d₃₁ = 0.9 and d₃₃ = −2.3 pC/N.", "The longitudinal e is largest in size along c, at −0.24 C/m². Of that, +0.15 comes from the electrons with the atoms held, and −0.39 from the atoms' shifts, to which the vibration at 153 cm⁻¹ (56% Ag and 38% Se, by kinetic energy) gives −0.35.", "A plate's most nearly longitudinal thickness vibration has a coupling k² of up to 0.3%, with the plate's normal along c. Along it, the static permittivity with the cell held is 15.2, and the stiffness against stretching is 146 GPa. A shear thickness vibration's k² is up to 0.3%, with the normal along (x, y, z) = (0.00, −0.69, 0.73). Its motion is along (x, y, z) = (0.00, 0.84, 0.54), with an e of 0.13 C/m² in size and a stiffness at zero field of 33.2 GPa. The static permittivity along that normal is 17.8.", "In a film that its substrate holds in the plane, the transverse coefficient e₃₁,f, which is the charge on its faces for a stretch in the plane, is up to 0.21 C/m² in size, with the film's normal along (x, y, z) = (0.00, −1.00, 0.02). With that normal, e₃₁,f is −0.21 C/m² for a stretch along (x, y, z) = (1.00, 0.00, 0.00), against −0.09 for one across that. Of the −0.21, −0.18 comes from the electrons with the atoms held, and −0.03 from the atoms' shifts. The harvesting figure e₃₁,f²/ε is up to 0.2 GPa, with the normal along (x, y, z) = (0.00, −1.00, 0.02), where the film's relative permittivity is 20.9.", "The strain coefficients d are too unsure to count one by one, since together they would change by more than a quarter with C₁₁, C₂₂, … C₆₆ each 1 GPa stiffer and the vibrations stiffer by their likely error. Most of that change comes from the vibrations, the lowest of which is at 41 cm⁻¹. The largest longitudinal d is less sensitive, and is 2.8 pC/N in size, with the field along (x, y, z) = (0.00, −0.97, 0.26). A plate's largest voltage coefficient g is less sensitive, and is 16.9 mV m/N in size, with the field along c. The largest shear coefficient is less sensitive, and is 5.2 pC/N in size, with the field along a. The hydrostatic coefficient, which is the polarisation that an equal pressure on all sides gives, is less sensitive, and is 0.6 pC/N in size. For a field along the polar axis, in whichever sense gives the larger result, the least of the three principal strain coefficients is −0.9 pC/N.", "For comparison, the crystal was relaxed again and calculated wholly in PBEsol, with a U of 2.8 eV on Cr. Its volume there is 1.7% smaller. That gives a largest longitudinal e of 0.14 C/m² and d of 1.5 pC/N. That relaxation, and any run in PBEsol with phonons or Berry phases, count in this record's times, but not in its values.", "The remaining notes are on the crystal's structure and ground state.", "Learned potentials relaxed some other structures of this formula and put them higher, and DFT didn't calculate them, so one may still be lower.", "Without a U, the gap in r²SCAN of a compound with moments on an open d shell can be several times too narrow."]}, "run_times": {"this_property": ["r²SCAN finite-difference Γ-point phonons with their ground state (8 atoms, 169 k-points, spin-polarised): 4.9 min on 16 vCPUs (AMD EPYC).", "r²SCAN single point with Berry-phase polarisation, 14 runs (8 atoms, spin-polarised): from 59 s (9×9×9 k-mesh) to 3.2 min (10×10×10 k-mesh) on 16 vCPUs (AMD EPYC), summing to 33 min.", "HSE06 single point (8 atoms, 64 k-points, spin-polarised): 1.8 min on 16 vCPUs (AMD EPYC).", "HSE06 DFPT permittivity and Born charges with their ground state (8 atoms, 64 k-points, spin-polarised): 17 min on 32 vCPUs (AMD EPYC).", "PBEsol+U single point, 21 runs (8 atoms, spin-polarised): from 8 s (49 k-points, light settings) to 23 s (256 k-points) on 4 vCPUs, summing to 4.8 min.", "PBEsol+U search for the lowest filling of the orbitals, 3 runs (8 atoms, 16 k-points, spin-polarised, light settings): 4 to 5 s each on 4 vCPUs, summing to 14 s.", "PBEsol+U single point with band energies, 7 runs (8 atoms, 256 k-points, spin-polarised): from 23 s (bands at 15 k-points) to 72 s (bands at 89 k-points) on 4 vCPUs, summing to 4.6 min.", "PBEsol+U DFPT permittivity and Born charges with their ground state (8 atoms, 169 k-points, 1,176-point k-mesh for the field's response in a reduced basis, spin-polarised): 6.0 min on 32 vCPUs (AMD EPYC).", "PBEsol+U relaxation (8 atoms, 128 k-points, spin-polarised, 5 steps): 39 s on 4 vCPUs (AMD EPYC).", "PBEsol+U DFPT Γ-point phonons, permittivity and Born charges with their ground state (8 atoms, 256 k-points, 1,536-point k-mesh for the field's response in a reduced basis, spin-polarised): 12 min on 32 vCPUs (Intel Xeon).", "PBEsol+U single point with Berry-phase polarisation, 5 runs (8 atoms, 12×12×12 k-mesh, spin-polarised): 2.0 to 5.1 min each on 32 vCPUs (AMD EPYC), summing to 19 min.", "Together these used 40 vCPU-hours."]}}